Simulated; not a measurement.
{"formula": "BeGeAs2", "space_group": "I-42d", "property": "point defect", "of": {"defect": "C on As's site"}, "method": {"name": "HSE06 supercell at one k-point, with the atoms held where r²SCAN left them after a search in PBEsol, and corrected for its size", "program": "VASP 6.6.1, with our DFT code for the band gap and the permittivities, and pydefect 0.10.1 for the correction", "known_error": "Only two deep acceptors' levels were checked, which were 0.06 and 0.13 eV deeper than measured."}, "notes": ["Charges from +1 to −1 were calculated, in a supercell of 48 atoms whose images lie 10.1 Å apart. There, at one mean-value k-point, away from Γ, VASP relaxed six defect structures with PBEsol, and then, with r²SCAN, the best at each charge that the defect held. A relaxation stops, often at its first step in the second functional, once it is predicted to gain under 4 meV more in the first or 8 meV in the second, and that gain is counted. One that runs out of steps may have up to 50 meV left. The size correction (after Kumagai and Oba) uses a static permittivity of 12.1 to 12.3 by axis.", "Only the nearest neighbours are listed, so longer bonds may be left out.", "A shallow level's depth isn't the hybrid's own, since the model takes its mass and permittivity from the study in r²SCAN."], "caution": "Some of these results are doubtful; see the notes after them.", "values": {"host_band_gap_eV": 1.3, "stable_charges": [0, -1], "transition_levels": [{"charges": "0/-1", "above_valence_band_eV": 0.04, "below_conduction_band_eV": 1.26, "kind": "shallow acceptor"}]}, "structure": {"cell": {"a": 5.4, "c": 10.849}, "sites": [["Be", "4a", 0, 0, 0], ["Ge", "4b", 0, 0, 0.5], ["As", "8d", 0.2217, 0.25, 0.125]], "relaxed_in": "r²SCAN", "starting_structure": "a calculated one from the Materials Project"}, "ground_state": {"method": "r²SCAN", "program": "our DFT code", "energy_above_hull_meV_per_atom": 0, "magnetic_order": "none"}, "notes_on_the_results": {"notes": ["VASP then ran HSE06 on two of the defect's structures and on the perfect cell, with the atoms held. Those are the states that were stable in r²SCAN or might become so, and the hybrid hasn't tested any other charge. The valence-band top is the perfect cell's highest level, moved by r²SCAN's step from its k-point to the true top, and the gap of 1.3 eV is HSE06's by our DFT code.", "As the Fermi level rises through the gap, the defect's charge goes from 0 to −1. (0/−1) is shallow: no deeper state of its hole was found, and a hydrogen-like model with a calculated band mass of 0.39 free-electron masses binds it by roughly 0.035 eV. No positive state was found to be stable in the gap.", "Counting from the valence-band top, the study from r²SCAN's energies, in the same gap, has (0/−1) shallow, about 0.035 eV from the valence-band top by a hydrogen-like model.", "At a charge of −1, it has 2 Be at 1.85 Å and 2 Ge at 2.01 Å, where As had 2 Be at 2.26 Å and 2 Ge at 2.43 Å.", "In HSE06 some of the charge is in a band at a charge of 0, so that state is left out.", "These further numbers aren't settled. A state at a charge of 0 isn't counted, since some of the charge is in a band. If it is counted, then by HSE06's own states, at 0 and −1, (0/−1) lies 0.19 eV inside the valence band. The energy of so spread a hole depends on the cell. At its one k-point, the perfect crystal's highest filled level lies 0.60 eV below the valence-band top, and the hole gains up to 0.14 eV by exchange with itself.", "The remaining notes are on the crystal's structure and ground state.", "At its size, the gap in r²SCAN is typically 20 to 40% too narrow, by our tests, and can be under half the real one."]}, "run_times": {"this_property": ["Our DFT code, r²SCAN single point (8 atoms, 75 k-points): 8 s on 4 vCPUs (AMD EPYC).", "Our DFT code, HSE06 single point with band energies (8 atoms, 5×5×5 k-mesh, bands at 4 k-points): 63 s on 16 vCPUs (AMD EPYC).", "Our DFT code, r²SCAN single point with band energies (8 atoms, 147 k-points, bands at 4 k-points): 8 s on 4 vCPUs (AMD EPYC).", "Our DFT code, r²SCAN DFPT Γ-point phonons, permittivity and Born charges with their ground state (8 atoms, 147 k-points, 8×8×8 k-mesh for the density and further k-points of its own for the field's response): 3.5 min on 4 vCPUs (Intel Xeon 6975P-C).", "pydefect, finite-size charge corrections, 6 runs: 2 to 4 s each on 4 vCPUs (Intel Xeon), summing to 14 s.", "Its runs, timed or not, include those on the perfect crystal, and the semilocal search for the defect's structures."]}}